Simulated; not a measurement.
{"formula": "Bi2Te3", "space_group": "R-3m", "property": "point defect", "of": {"defect": "Zr on Bi's site"}, "method": {"name": "DD-RSH-CAM supercell at one k-point, with the atoms relaxed from where r²SCAN+rVV10 left them after a search in PBEsol, and corrected for its size, with r²SCAN+rVV10's changes of energy in a larger supercell of 95 atoms", "program": "VASP 6.6.1, with our DFT code for the band gap and the permittivities, and pydefect 0.10.1 for the correction", "known_error": "Seventeen donors' levels were 0.19 eV from measured ones on average, but the six deeper than 0.1 eV were 0.4 off and the worst 1.7; those tests had no larger supercell and no relaxation in the hybrid."}, "notes": ["Charges from +1 to −1 were calculated, in a supercell of 50 atoms whose images lie 11.6 Å apart. There, at one mean-value k-point, away from Γ, VASP relaxed ten defect structures with PBEsol, and then, with r²SCAN+rVV10, the best at each charge that the defect held. A relaxation stops, often at its first step in the second functional, once it is predicted to gain under 4 meV more in the first or 8 meV in the second, and that gain is counted. One that runs out of steps may have up to 50 meV left. The size correction (after Kumagai and Oba) uses a static permittivity of 23 to 101 by axis.", "Where Zr has a partly filled d or f shell, its levels are less sure, since its starting structures and spins are r²SCAN's, and a hybrid too can misplace such a shell.", "A DX centre isn't ruled out, since the search has missed that deep state of charge −1 in other such donors. Places off the site weren't searched at a charge of +1, and so small an ion may lie lower at one. Only the nearest neighbours are listed, so longer bonds may be left out.", "A shallow level's depth isn't the hybrid's own, since the model takes its mass and permittivity from the study in r²SCAN.", "The remaining notes are on the crystal's structure and ground state.", "The ground state's two gaps alone don't show whether spin–orbit coupling has inverted the bands.", "Without spin–orbit coupling, the gap in r²SCAN+rVV10 of a compound of Pb, Bi or Po can be far wider than the real one, as it is in PbTe and Bi₂Te₃.", "With spin–orbit coupling a gap in r²SCAN+rVV10 is usually too narrow, unless the bands are inverted, so it needn't be nearer the real one than the gap without."], "caution": "Some of these results are doubtful; see the notes after them.", "values": {"host_band_gap_eV": 0.72, "stable_charges": [1, 0], "further_charges_may_be_stable": true, "transition_levels": [{"charges": "+1/0", "above_valence_band_eV": 0.72, "below_conduction_band_eV": 0.0, "kind": "shallow donor"}]}, "structure": {"cell": {"a": 4.393, "c": 31.468}, "sites": [["Bi", "6c", 0, 0, 0.3982], ["Te", "3a", 0, 0, 0], ["Te", "6c", 0, 0, 0.2141]], "relaxed_in": "r²SCAN+rVV10", "starting_structure": "a measured one from the Crystallography Open Database"}, "ground_state": {"method": "r²SCAN+rVV10", "program": "our DFT code", "energy_above_hull_meV_per_atom": 0, "magnetic_order": "none"}, "notes_on_the_results": {"notes": ["VASP then relaxed the perfect cell and two of the defect's structures in DD-RSH-CAM, on the same lattice but without dispersion forces. The perfect cell's atoms moved by up to 0.03 Å, which gained 0.02 eV, and the defect's structures were given the same moves beforehand. The valence-band top is the perfect cell's highest level, moved by r²SCAN's step from its k-point to the true top. The gap of 0.72 eV is DD-RSH-CAM's by our DFT code on r²SCAN's structure, plus the 0.01 eV by which relaxing widened it at the cell's k-point. These values leave out spin–orbit coupling, which narrows the ground state's gap by 0.63 eV. DD-RSH-CAM's share of exact exchange falls from 100% at short range to 4% at long range, which is the inverse of the crystal's electronic permittivity, and is half way between at 0.4 Å.", "With r²SCAN+rVV10, VASP also relaxed the states that are stable or nearly so in a larger supercell, of 95 atoms whose images lie 15.2 Å apart, and corrected them likewise. That changed their energies by −0.15 eV at +1. DD-RSH-CAM wasn't run in that cell, and its energies at those charges are given the same changes.", "As the Fermi level rises through the gap, the defect's charge goes from +1 to 0. (+1/0) is shallow: no deeper state of its electron was found, and a hydrogen-like model with a calculated band mass of 0.18 free-electron masses binds it by under 0.01 eV. No negative state was found to be stable in the gap.", "Counting from the valence-band top, the study from r²SCAN+rVV10's energies, in HSE06's gap of 0.9 eV, has (+1/0) shallow, under 0.01 eV from the conduction-band bottom by a hydrogen-like model.", "At a charge of +1, it has 6 Te at 2.90 to 2.96 Å, where Bi had 6 Te at 3.05 to 3.25 Å.", "In DD-RSH-CAM some of the charge is in a band at a charge of 0, so that state is left out.", "The defect's own relaxation in DD-RSH-CAM gained 0.01 eV at +1.", "These further numbers aren't settled. A state at a charge of 0 isn't counted, since some of the charge is in a band. If it is counted, then by DD-RSH-CAM's own states, at +1 and 0, (+1/0) lies 0.36 eV inside the conduction band. The energy of so spread an electron depends on the cell. At its one k-point, the perfect crystal's lowest empty level lies 0.24 eV above the conduction-band bottom, and the electron gains up to 0.07 eV by exchange with itself.", "The remaining notes are on the crystal's structure and ground state.", "Learned potentials relaxed some other structures of this formula and put them higher, and DFT didn't calculate them, so one may still be lower."]}, "run_times": {"this_property": ["Our DFT code, r²SCAN DFPT permittivity and Born charges with their ground state (5 atoms, 338 k-points, 1,352-point k-mesh for the density and further k-points of its own for the field's response): 90 s on 4 vCPUs (AMD EPYC 9R45).", "Our DFT code, RPA@r²SCAN dielectric matrix at one q-point with its ground state (5 atoms, 4 k-points, 731 empty bands, 150 eV screening cutoff): 7 s on 16 vCPUs (AMD EPYC).", "Our DFT code, DD-RSH-CAM single point (5 atoms, 100 k-points): 30 s on 16 vCPUs (AMD EPYC).", "Our DFT code, DD-RSH-CAM's screened stand-in single point with band energies (5 atoms, 100 k-points, bands at 6 k-points): 78 s on 16 vCPUs (AMD EPYC).", "Our DFT code, r²SCAN single point, 2 runs (5 atoms): 4 s (64 k-points) and 5 s (338 k-points) on 4 vCPUs (AMD EPYC).", "Our DFT code, r²SCAN single point with band energies, 3 runs (5 atoms): from 5 s (144 k-points, bands at 23 k-points) to 10 s (144 k-points, bands at 94 k-points) on 4 vCPUs (AMD EPYC), summing to 21 s.", "Our DFT code, HSE06 single point with band energies (5 atoms, 100 k-points, bands at 6 k-points): 66 s on 16 vCPUs (AMD EPYC).", "Our DFT code, r²SCAN DFPT Γ-point phonons, permittivity and Born charges with their ground state (5 atoms, 338 k-points, 3,136-point k-mesh for the density and further k-points of its own for the field's response): 84 s on 16 vCPUs (AMD EPYC).", "pydefect, finite-size charge corrections, 12 runs: 2 to 3 s each on 4 vCPUs, summing to 25 s.", "Its runs, timed or not, include those on the perfect crystal, and the semilocal search for the defect's structures."]}}